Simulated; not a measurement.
{"subject": "A step of wet etching: the Si–Si bond of Si(OH)–Si at a corner of a ten-atom cage cut from silicon and capped with H, as on a (111) face, attacked in water by peracetic acid with HF, as an oxidant, with 3 further water molecules", "context": "The cluster is a free molecule that stands for one site of silicon, with no lattice to hold it. The etchant is met in mixtures of HF, H₂O₂ and acetic acid. Clusters and etchants are crossed systematically, so this needn't be a workable etch, and one step's rate isn't a film's etch rate.", "cluster_smiles": "O[Si:1]12[SiH2][SiH]3[SiH2][SiH]([SiH2][SiH]([SiH2]3)[SiH2:2]1)[SiH2]2", "etchant_smiles": "[OH:3][O:4]C(C)=O.F", "numbered_atoms": "1 is the centre, 2 leaves it, and 3 or an atom like it attacks, and parts from 4. Protons on N, O, S and halogens are free to move, so the names are of the starting forms.", "total_charge": 0, "method": {"search": "A learned potential (OrbMol-v2), with a correction for the solvent that we fitted to DFT, searched at random for the complexes, intermediates and saddles, with protons passing directly or by way of the other molecules. It kept only paths on which the named etchant breaks the named bond, though a water may bind the centre too, and which leave the cluster's other bonds whole. So an attack by another of the molecules, on another bond or on a capping group may be faster. Most of that search ran on a quicker network that we taught to copy the potential, which then refined the lowest. All structures are closed shells, so no path by way of radicals, or of the solid's own electrons and holes, was searched.", "structures_and_vibrations": "B3LYP-D4 in PySCF, in a C-PCM continuum of water with SMD's radii (but at least 2 Å for metals), then converged the lowest candidates, followed each saddle downhill to both its ends by relaxations in short steps, and gave the vibrations, by differences of its forces. Its basis is def2-SVP on H to F, and def2-TZVP on heavier atoms without the main groups' f functions, with diffuse functions on N, chalcogens and halogens. Every structure, vibration and energy here is from DFT or beyond. ", "energies": "Final energies are single points by PySCF, in the def2-TZVPD basis with density fitting, in SMD's continuum of water at 25 °C, with SMD18's radii for Br and I and at least 2 Å for each metal. Elements past Kr have def2's scalar-relativistic core potentials, and there is no other relativity, no spin–orbit coupling and no counterpoise correction. The second continuum is C-PCM, with 1.2 times the van der Waals radii (1.32 Å for H, and at least 2.4 Å for metals) and no surface tensions. The values in a vacuum are on the same structures. There most ions with two or more negative charges don't bind their last electrons, which only the basis holds in. CCSD(T) is a composite estimate of its basis limit in a vacuum, with ωB97M-V's solvation energy added: Hartree–Fock in quadruple zeta, MP2's correlation extrapolated from triple and quadruple zeta (both by PySCF), and Psi4's DLPNO-CCSD(T) less its local MP2 in triple zeta, with its normal cut-offs, but for a tight one on pairs and looser ones on triples. The bases are jun-cc-pV(n+d)Z for H, B to F and Al to Cl, cc-pwCVnZ for the d block, and aug-cc-pwCVnZ less its highest diffuse shell for the heavier p block, with core potentials from Cu on. The d block's outer cores and the heavier p block's d shells are correlated, and other cores are frozen. On 14 small reactions of ours, the local approximation was 0.014 eV (0.6% of their mean size) from canonical CCSD(T) on average, and at most 0.04 eV (3%), and bound every complex a little too weakly.", "charges_and_bond_orders": "Charges, Wiberg's bond orders (both in intrinsic atomic orbitals) and frontier levels are ωB97M-V's in SMD. Atoms are numbered by their lines in that point's own structure, and angles are in degrees.", "free_energies": "A free energy adds to each method's energy the zero-point and thermal terms of a rigid rotor and harmonic oscillator, with Grimme's free-rotor entropy for soft modes, at 1 mol/L. Each state is the lowest arrangement that was found for it, with no symmetry number or entropy of conformers, so values are for one bond. Changes of conformer and of hydrogen bonds, the moves of protons away from an intermediate's centre or within the reactants' and products' complexes, and a metal's uptake of water are all taken to be fast.", "barriers_and_rates": "The barrier is the largest rise in free energy along the path, from the separate reactants, their complex, or any intermediate that is reached before that rise's top. B3LYP-D4, with estimated thermal terms, judges which minima off the path are so reached. But where such a minimum seemed deep enough to raise the barrier, and its way in lay within about 30 kJ/mol of that top, ωB97M-V at 25 °C settles it for all methods. Every method's barrier is along the path that is lowest by ωB97M-V, which needn't be its own lowest. Rates are Eyring's, with no tunnelling or recrossing. The continuum is that of pure water at 25 °C at every temperature, which is a rough stand-in for a hot or concentrated bath, and its own entropy is counted in the energy. Bringing molecules together costs a gas's entropy here, so a barrier from the separate reactants probably grows too fast with temperature, by roughly 15 kJ/mol in 100 K, and these rates give no reliable activation energy."}, "known_errors": "These calculations missed their check against measurements, in every method. On 31 measured rates of molecules in water, ωB97M-V's barriers are 13 kJ/mol (17%) off on average, which is over a hundredfold in rate. It orders 49 of 53 clearly different pairs of molecules' rates rightly, but its differences are about as far off as the measured ones are large. Against 19 etch rates of Si, Ge and their compounds, each taken as one site's barrier, it's 27 kJ/mol (30%) off, and orders only 16 of 21 clear pairs rightly, so it doesn't predict selectivities. Its 22 activation energies are 30 kJ/mol (51%) too low on average. No molecule tested an oxidation, fluoride's attack on Si, or any bond of Si or Ge but Si–O, and nothing tested HfO₂, ZrO₂, a low-k film or any III–V compound but AlN. For Si–Si and Si–H bonds, ωB97M-V's barriers are 4 kJ/mol (5%) off on average against five etch rates of silicon, in baths with no oxidant. In our oxidations by peroxides, ωB97M-V is on average 14 kJ/mol (about 12% of the barrier) above CCSD(T) at 100 highest saddles whose O–O is over 1.7 Å, by up to 49, but on average level with it at 292 shorter ones. So a barrier with a long O–O is probably too high, and its choice between two mechanisms with unlike O–O lengths is unreliable. The products' complex is the lowest oxidised form that was found, which may lie further steps beyond the last saddle. In our own tests, three new searches in place of the one, with an earlier and less thorough way of following them up, moved 102 barriers by 4 kJ/mol (6%) on average, 13 of them by over 10, and by at most 26. Converging and vibrating the structures again in a triple-zeta basis on every atom moved 21 smaller cases' barriers by 1.2 kJ/mol (1.4%) on average, and by at most 4. The forces leave out the grid's response. Adding it, on a finer grid, moved 34 structures' free energies by 0.3 kJ/mol on average (0.4% of a typical barrier), and by at most 3.", "separate_reactants": {"about": "The zero of every level is the cluster alone at 1 mol/L, and the etchant together with its waters at 1 mol/L, each in the continuum. That leaves out the coming together of C₂H₄O₃ and HF from a dilute bath, whose free energy is +7 kJ/mol by ωB97M-V at 1 mol/L, from three waters round each.", "cluster": {"centre": "Si2", "centre's_charge": 0.55, "centre's_neighbours": [{"atoms": "Si2–Si10", "group": "SiH₂(Si), which leaves", "length_ang": 2.346, "bond_order": 0.97, "charge": 0.21}, {"atoms": "Si2–O1", "group": "OH", "length_ang": 1.681, "bond_order": 0.74, "charge": -0.9, "hydrogen_bonds_accepted": 0, "angle_from_the_leaving_atom": 106}, {"atoms": "Si2–Si3", "group": "SiH₂(Si)", "length_ang": 2.354, "bond_order": 0.95, "charge": 0.19, "angle_from_the_leaving_atom": 109}, {"atoms": "Si2–Si11", "group": "SiH₂(Si)", "length_ang": 2.354, "bond_order": 0.95, "charge": 0.19, "angle_from_the_leaving_atom": 109}], "highest_filled_eV": -9.051, "lowest_empty_eV": 0.163}, "etchant_with_its_waters": {"molecules": "C₂H₄O₃ + HF + 3 H₂O", "highest_filled_eV": -11.069}}, "mechanism": "oxidation in several steps", "lowest_path_found": [{"point": "the reactants' complex", "molecules": "Si₁₀H₁₆O + C₂H₄O₃ + HF + 3 H₂O", "free_energy_at_25_C_kJ_per_mol": {"ωB97M-V": 15.4, "PBE0-D3(BJ)": 10.1, "r²SCAN-D4": 13.6, "LC-ωPBE-D3(BJ)": 12.0, "ωB97M-V in C-PCM": 16.2}, "energy_without_thermal_terms_by_ωB97M-V_kJ_per_mol": -35.2, "centre": "Si2", "centre's_charge": 0.53, "centre's_neighbours": [{"atoms": "Si2–Si10", "group": "SiH₂(Si), which leaves", "length_ang": 2.355, "bond_order": 0.95, "charge": 0.19}, {"atoms": "Si2–O1", "group": "OH", "length_ang": 1.677, "bond_order": 0.73, "charge": -0.86, "hydrogen_bonds_accepted": 1, "angle_from_the_leaving_atom": 112}, {"atoms": "Si2–Si3", "group": "SiH₂(Si)", "length_ang": 2.351, "bond_order": 0.96, "charge": 0.21, "angle_from_the_leaving_atom": 109}, {"atoms": "Si2–Si11", "group": "SiH₂(Si)", "length_ang": 2.353, "bond_order": 0.96, "charge": 0.2, "angle_from_the_leaving_atom": 110}], "imaginary_modes_counted_as_real_per_cm": ["12i"]}, {"point": "saddle 1", "what": "Between the two ends of its descents, Si2–O12 forms, H37 moves from O12 to O20 and H47 moves from O20 to O18.", "unstable_mode_per_cm": "503i", "that_mode_mostly_changes": ["O18–H47", "O20–H47"], "free_energy_at_25_C_kJ_per_mol": {"ωB97M-V": 78.1, "PBE0-D3(BJ)": 75.4, "r²SCAN-D4": 67.3, "LC-ωPBE-D3(BJ)": 80.6, "ωB97M-V in C-PCM": 88.2}, "energy_without_thermal_terms_by_ωB97M-V_kJ_per_mol": 14.5, "centre": "Si2", "centre's_charge": 0.67, "centre's_neighbours": [{"atoms": "Si2–Si10", "group": "SiH₂(Si), which leaves", "length_ang": 2.46, "bond_order": 0.81, "charge": 0.06}, {"atoms": "Si2–O1", "group": "OH", "length_ang": 1.73, "bond_order": 0.65, "charge": -0.82, "hydrogen_bonds_accepted": 2, "angle_from_the_leaving_atom": 95}, {"atoms": "Si2–Si3", "group": "SiH₂(Si)", "length_ang": 2.357, "bond_order": 0.93, "charge": 0.19, "angle_from_the_leaving_atom": 94}, {"atoms": "Si2–Si11", "group": "SiH₂(Si)", "length_ang": 2.356, "bond_order": 0.93, "charge": 0.18, "angle_from_the_leaving_atom": 94}, {"atoms": "Si2–O12", "group": "O(O)", "length_ang": 2.04, "bond_order": 0.29, "charge": -0.5, "hydrogen_bonds_accepted": 1, "angle_from_the_leaving_atom": 173}], "other_changing_bonds": [{"atoms": "O12–H37", "length_ang": 1.544, "bond_order": 0.18}, {"atoms": "O18–H47", "length_ang": 1.217, "bond_order": 0.41}, {"atoms": "O20–H37", "length_ang": 1.025, "bond_order": 0.66}, {"atoms": "O20–H47", "length_ang": 1.202, "bond_order": 0.43}], "other_imaginary_modes_counted_as_real_per_cm": ["23i"]}, {"point": "intermediate 1", "what": "an adduct", "molecules": "Si₁₀C₂H₁₉O₄⁻ + HF + H₃O⁺ + 2 H₂O", "free_energy_at_25_C_kJ_per_mol": {"ωB97M-V": 67.2, "PBE0-D3(BJ)": 63.7, "r²SCAN-D4": 57.6, "LC-ωPBE-D3(BJ)": 68.2, "ωB97M-V in C-PCM": 75.3}, "energy_without_thermal_terms_by_ωB97M-V_kJ_per_mol": 5.3, "centre": "Si2", "centre's_charge": 0.69, "centre's_neighbours": [{"atoms": "Si2–Si10", "group": "SiH₂(Si), which leaves", "length_ang": 2.465, "bond_order": 0.8, "charge": 0.05}, {"atoms": "Si2–O1", "group": "OH", "length_ang": 1.722, "bond_order": 0.65, "charge": -0.83, "hydrogen_bonds_accepted": 1, "angle_from_the_leaving_atom": 94}, {"atoms": "Si2–Si3", "group": "SiH₂(Si)", "length_ang": 2.356, "bond_order": 0.93, "charge": 0.18, "angle_from_the_leaving_atom": 94}, {"atoms": "Si2–Si11", "group": "SiH₂(Si)", "length_ang": 2.356, "bond_order": 0.93, "charge": 0.18, "angle_from_the_leaving_atom": 94}, {"atoms": "Si2–O12", "group": "O(O)", "length_ang": 2.026, "bond_order": 0.29, "charge": -0.51, "hydrogen_bonds_accepted": 1, "angle_from_the_leaving_atom": 172}]}, {"point": "saddle 2", "what": "Between the two ends of its descents, Si10–O12 forms, Si2–Si10 breaks and O12–O13 breaks.", "unstable_mode_per_cm": "413i", "that_mode_mostly_changes": ["O12–O13", "Si10–O12"], "free_energy_at_25_C_kJ_per_mol": {"ωB97M-V": 88.1, "PBE0-D3(BJ)": 76.9, "r²SCAN-D4": 49.5, "LC-ωPBE-D3(BJ)": 106.2, "ωB97M-V in C-PCM": 93.1}, "energy_without_thermal_terms_by_ωB97M-V_kJ_per_mol": 27.8, "centre": "Si2", "centre's_charge": 0.8, "centre's_neighbours": [{"atoms": "Si2–Si10", "group": "SiH₂(Si), which leaves", "length_ang": 2.434, "bond_order": 0.77, "charge": 0.18}, {"atoms": "Si2–O1", "group": "OH", "length_ang": 1.728, "bond_order": 0.63, "charge": -0.83, "hydrogen_bonds_accepted": 1, "angle_from_the_leaving_atom": 126}, {"atoms": "Si2–Si3", "group": "SiH₂(Si)", "length_ang": 2.474, "bond_order": 0.77, "charge": 0.05, "angle_from_the_leaving_atom": 91}, {"atoms": "Si2–Si11", "group": "SiH₂(Si)", "length_ang": 2.36, "bond_order": 0.91, "charge": 0.15, "angle_from_the_leaving_atom": 122}, {"atoms": "Si2–O12", "group": "O(O)", "length_ang": 1.798, "bond_order": 0.48, "charge": -0.52, "hydrogen_bonds_accepted": 1, "angle_from_the_leaving_atom": 74}], "other_changing_bonds": [{"atoms": "Si10–O12", "length_ang": 2.602, "bond_order": 0.12}, {"atoms": "O12–O13", "length_ang": 1.586, "bond_order": 0.79}]}, {"point": "the products' complex", "molecules": "Si₁₀H₁₆O₂ + C₂H₄O₂ + HF + 3 H₂O", "free_energy_at_25_C_kJ_per_mol": {"ωB97M-V": -486.4, "PBE0-D3(BJ)": -466.8, "r²SCAN-D4": -471.8, "LC-ωPBE-D3(BJ)": -480.9, "ωB97M-V in C-PCM": -484.8}, "energy_without_thermal_terms_by_ωB97M-V_kJ_per_mol": -546.1, "centre": "Si2", "centre's_charge": 1.09, "centre's_neighbours": [{"atoms": "Si2–Si10", "group": "SiH₂(O)(Si), which leaves", "length_ang": 3.237, "bond_order": 0, "charge": 0.88}, {"atoms": "Si2–O1", "group": "OH", "length_ang": 1.659, "bond_order": 0.76, "charge": -0.88, "hydrogen_bonds_accepted": 1}, {"atoms": "Si2–Si3", "group": "SiH₂(Si)", "length_ang": 2.353, "bond_order": 0.93, "charge": 0.17}, {"atoms": "Si2–Si11", "group": "SiH₂(Si)", "length_ang": 2.359, "bond_order": 0.91, "charge": 0.15}, {"atoms": "Si2–O12", "group": "O(Si)", "length_ang": 1.64, "bond_order": 0.72, "charge": -1.0, "hydrogen_bonds_accepted": 0}]}], "barrier": {"at_25_C_kJ_per_mol": {"ωB97M-V": 88.1, "PBE0-D3(BJ)": 76.9, "r²SCAN-D4": 67.3, "LC-ωPBE-D3(BJ)": 106.2, "ωB97M-V in C-PCM": 93.1}, "range_over_the_methods_kJ_per_mol": 38.9, "that_range_as_percent_of_ωB97M-V's_barrier": 44, "by_ωB97M-V_it_runs": "from the separate reactants to saddle 2", "its_parts_by_ωB97M-V_kJ_per_mol": {"energy_in_a_vacuum": 14.6, "the_continuum": 13.2, "zero_point_energy": 0.4, "thermal_enthalpy": -1.5, "minus_T_times_entropy": 61.4}, "the_same_rise_by_the_structures'_B3LYP-D4_kJ_per_mol": 81.1}, "rates": [{"celsius": 25, "barrier_by_ωB97M-V_kJ_per_mol": 88.1, "log10_of_the_rate_per_second_with_1_mol_per_L_of_etchant_with_its_parts_together": {"ωB97M-V": -2.6, "PBE0-D3(BJ)": -0.7, "r²SCAN-D4": 1.0, "LC-ωPBE-D3(BJ)": -5.8, "ωB97M-V in C-PCM": -3.5}}, {"celsius": 80, "barrier_by_ωB97M-V_kJ_per_mol": 99.8, "log10_of_the_rate_per_second_with_1_mol_per_L_of_etchant_with_its_parts_together": {"ωB97M-V": -1.9, "PBE0-D3(BJ)": -0.2, "r²SCAN-D4": 1.1, "LC-ωPBE-D3(BJ)": -4.6, "ωB97M-V in C-PCM": -2.6}}], "another_path": {"mechanism": "oxidation in one step", "points": ["the reactants' complex", {"point": "saddle 3", "what": "Between the two ends of its descents, Si2–O12 forms, Si10–O12 forms, Si2–Si10 breaks, O12–O13 breaks and H45 moves from O12 to O13.", "unstable_mode_per_cm": "428i", "that_mode_mostly_changes": ["O12–O13", "Si10–O12", "Si2–O12"], "free_energy_at_25_C_kJ_per_mol": {"ωB97M-V": 95.2, "PBE0-D3(BJ)": 80.9, "r²SCAN-D4": 58.2, "LC-ωPBE-D3(BJ)": 111.1, "ωB97M-V in C-PCM": 107.5}, "energy_without_thermal_terms_by_ωB97M-V_kJ_per_mol": 36.8, "centre": "Si2", "centre's_charge": 0.76, "centre's_neighbours": [{"atoms": "Si2–Si10", "group": "SiH₂(Si), which leaves", "length_ang": 2.412, "bond_order": 0.78, "charge": 0.19}, {"atoms": "Si2–O1", "group": "OH", "length_ang": 1.708, "bond_order": 0.67, "charge": -0.85, "hydrogen_bonds_accepted": 1, "angle_from_the_leaving_atom": 119}, {"atoms": "Si2–Si3", "group": "SiH₂(Si)", "length_ang": 2.468, "bond_order": 0.77, "charge": 0.08, "angle_from_the_leaving_atom": 92}, {"atoms": "Si2–Si11", "group": "SiH₂(Si)", "length_ang": 2.36, "bond_order": 0.92, "charge": 0.17, "angle_from_the_leaving_atom": 126}, {"atoms": "Si2–O12", "group": "O(O)", "length_ang": 1.877, "bond_order": 0.43, "charge": -0.53, "hydrogen_bonds_accepted": 1, "angle_from_the_leaving_atom": 74}], "other_changing_bonds": [{"atoms": "Si10–O12", "length_ang": 2.628, "bond_order": 0.12}, {"atoms": "O12–O13", "length_ang": 1.594, "bond_order": 0.79}, {"atoms": "O12–H45", "length_ang": 1.701, "bond_order": 0.11}], "other_imaginary_modes_counted_as_real_per_cm": ["14i"]}, "the products' complex"], "barrier_at_25_C_kJ_per_mol": {"ωB97M-V": 95.2, "PBE0-D3(BJ)": 80.9, "r²SCAN-D4": 58.2, "LC-ωPBE-D3(BJ)": 111.1, "ωB97M-V in C-PCM": 107.5}}, "net_reaction": {"about": "That bond's reaction with the neutral reagent, between separate molecules in the continuum with no explicit water, each at 1 mol/L but for water, which is pure. The path's own products may differ from these, as by taking up water. Against eight measured equilibria, ωB97M-V's net reactions are 28 kJ/mol (109%) too favourable for the four in which HF replaces a borate's OH, and 6 (47%) off on average for the rest.", "smiles": "CC(=O)OO + O[Si]12[SiH2][SiH]3[SiH2][SiH]([SiH2][SiH]([SiH2]3)[SiH2]1)[SiH2]2 >> CC(=O)O + O[Si]12O[SiH2][SiH]3[SiH2][SiH]([SiH2][SiH]([SiH2]3)[SiH2]1)[SiH2]2", "free_energy_at_25_C_kJ_per_mol": {"ωB97M-V": -502.6, "PBE0-D3(BJ)": -473.6, "r²SCAN-D4": -481.6, "LC-ωPBE-D3(BJ)": -492.4, "CCSD(T)": -505.4, "ωB97M-V in C-PCM": -503.0}, "energy_without_thermal_terms_by_ωB97M-V_kJ_per_mol": -508.4}, "other_saddles_or_held_points": {"about": "These are the structures' own B3LYP-D4 energies, with no thermal terms, above the reactants' complex. None is on the paths above.", "list": [{"between": ["the reactants' complex", "an adduct"], "is_a_saddle": true, "energy_kJ_per_mol": 65.6, "changing_bonds_ang": ["O–H 1.28", "Si–O 2.00", "F–H 1.53", "F–H 1.11", "O–H 1.14", "O–H 1.25"]}, {"between": ["the products' complex", "an adduct"], "is_a_saddle": true, "energy_kJ_per_mol": 71.7, "changing_bonds_ang": ["Si–Si 2.43", "Si–O 1.78", "Si–O 2.58", "O–O 1.60"]}]}, "starts_in_the_search": 7618, "series": ["A bond at a corner of a ten-atom cage cut from silicon and capped with H, as on a (111) face, in which what changes is the centre's groups", "Si–Si bonds of a centre with OH in cages cut from silicon, in which what changes is the site", "M(OH)–M′ in a ten-atom cage, as on a (111) face, in which what changes is the elements", "Si(OH)–Si at a corner of a ten-atom cage cut from silicon and capped with H, as on a (111) face with each etchant"], "structures_ang": {"the separate cluster": ["O -0.204 -1.137 -3.693", "Si -0.153 -0.662 -2.081", "Si -1.852 0.890 -1.586", "Si -1.662 1.619 0.638", "Si -1.861 -0.221 2.080", "Si -0.174 -1.782 1.607", "Si 1.921 -0.771 1.915", "Si 2.133 1.068 0.473", "Si 0.438 2.621 0.945", "Si 1.940 0.347 -1.755", "Si -0.368 -2.497 -0.622", "H -1.012 -1.572 -4.009", "H -1.753 2.056 -2.509", "H -3.186 0.258 -1.796", "H -2.740 2.609 0.932", "H -3.199 -0.854 1.909", "H -1.745 0.231 3.494", "H -0.305 -2.957 2.518", "H 2.060 -0.318 3.327", "H 3.004 -1.756 1.640", "H 3.468 1.706 0.664", "H 0.571 3.803 0.047", "H 0.571 3.095 2.350", "H 3.023 -0.627 -2.067", "H 2.088 1.509 -2.676", "H 0.688 -3.506 -0.920", "H -1.691 -3.151 -0.827"], "the reactants' complex": ["O -0.734 1.127 1.301", "Si -0.524 0.450 -0.220", "Si -2.653 0.437 -1.218", "Si -2.554 -0.470 -3.381", "Si -1.088 0.807 -4.694", "Si 1.044 0.816 -3.712", "Si 1.835 -1.391 -3.580", "Si 0.374 -2.682 -2.273", "Si -1.760 -2.673 -3.248", "Si 0.268 -1.765 -0.113", "Si 0.910 1.748 -1.559", "O 2.288 0.501 1.773", "O 3.024 1.514 2.466", "C 2.283 2.601 2.758", "C 3.122 3.663 3.398", "O 1.096 2.692 2.511", "F -0.573 -0.818 4.812", "O -2.154 -0.070 3.226", "O 1.814 -1.217 3.673", "O -3.371 -2.161 2.029", "H 0.040 1.573 1.728", "H -3.598 -0.366 -0.390", "H -3.181 1.830 -1.276", "H -3.918 -0.458 -3.986", "H -1.597 2.202 -4.811", "H -1.009 0.232 -6.066", "H 1.976 1.632 -4.545", "H 3.197 -1.406 -2.977", "H 1.935 -1.969 -4.949", "H 0.882 -4.083 -2.190", "H -1.697 -3.272 -4.611", "H -2.693 -3.497 -2.429", "H 1.621 -1.823 0.502", "H -0.645 -2.588 0.730", "H 0.377 3.136 -1.651", "H 2.270 1.823 -0.960", "H -3.825 -1.823 1.240", "H 3.264 4.468 2.660", "H 2.573 4.075 4.256", "H 4.101 3.280 3.712", "H 0.946 -1.063 4.119", "H -1.652 0.396 2.502", "H -2.603 -0.844 2.788", "H -1.303 -0.486 4.082", "H 2.102 -0.164 2.519", "H -2.687 -2.753 1.676", "H 2.478 -1.164 4.377"], "saddle 1": ["O 1.907 1.616 0.428", "Si 0.593 0.711 -0.239", "Si -1.613 1.515 -0.034", "Si -3.124 0.351 -1.407", "Si -2.754 -1.960 -1.258", "Si -0.636 -2.506 -2.103", "Si -0.390 -1.669 -4.279", "Si -0.552 0.668 -4.168", "Si -2.785 1.100 -3.602", "Si 0.893 1.557 -2.530", "Si 1.072 -1.519 -0.828", "O 0.506 0.197 1.734", "O -0.374 -0.910 1.901", "C 0.165 -1.869 2.673", "C -0.763 -3.035 2.814", "O 1.274 -1.780 3.172", "F 3.868 1.637 3.891", "O 1.972 3.119 2.691", "O 3.297 -0.031 2.282", "O 0.063 1.934 3.555", "H 2.448 2.094 -0.219", "H -1.642 2.945 -0.465", "H -2.130 1.488 1.364", "H -4.520 0.654 -0.971", "H -3.800 -2.685 -2.036", "H -2.869 -2.402 0.160", "H -0.468 -3.989 -2.100", "H 0.937 -2.090 -4.811", "H -1.435 -2.213 -5.193", "H -0.261 1.249 -5.514", "H -3.706 0.412 -4.552", "H -3.083 2.559 -3.665", "H 0.703 3.042 -2.616", "H 2.280 1.330 -3.053", "H 2.289 -1.487 -1.692", "H 1.405 -2.418 0.310", "H 0.124 1.189 2.854", "H -0.314 -3.888 2.281", "H -1.753 -2.823 2.394", "H -0.844 -3.300 3.878", "H 3.630 0.867 3.216", "H 2.740 2.738 3.185", "H 1.989 2.661 1.805", "H 2.542 -0.585 2.597", "H 2.903 0.511 1.560", "H -0.773 2.404 3.398", "H 0.986 2.612 3.192"], "intermediate 1": ["O 2.184 1.471 0.305", "Si 0.757 0.709 -0.287", "Si -1.253 1.935 -0.208", "Si -2.954 0.980 -1.518", "Si -3.049 -1.347 -1.245", "Si -1.047 -2.340 -1.959", "Si -0.619 -1.731 -4.182", "Si -0.354 0.597 -4.246", "Si -2.464 1.491 -3.753", "Si 1.233 1.272 -2.640", "Si 0.775 -1.617 -0.662", "O 0.611 0.348 1.701", "O -0.628 -0.337 1.895", "C -0.568 -1.315 2.809", "C -1.889 -2.009 2.936", "O 0.439 -1.601 3.434", "F 2.912 2.257 4.156", "O 3.101 -1.571 2.795", "O 3.739 0.810 2.229", "O 0.658 2.203 3.492", "H 2.697 1.981 -0.340", "H -0.986 3.288 -0.783", "H -1.771 2.166 1.170", "H -4.271 1.573 -1.137", "H -4.179 -1.890 -2.052", "H -3.317 -1.689 0.178", "H -1.171 -3.824 -1.851", "H 0.618 -2.420 -4.647", "H -1.733 -2.158 -5.077", "H 0.052 1.013 -5.623", "H -3.495 0.931 -4.672", "H -2.467 2.972 -3.926", "H 1.400 2.749 -2.847", "H 2.533 0.690 -3.110", "H 2.014 -1.950 -1.426", "H 0.822 -2.441 0.578", "H 0.609 1.500 2.755", "H -1.841 -2.931 2.334", "H -2.714 -1.389 2.565", "H -2.049 -2.287 3.986", "H 3.483 1.383 3.019", "H 3.210 -2.139 2.016", "H 2.129 -1.546 2.966", "H 3.501 -0.177 2.465", "H 3.117 1.078 1.459", "H 0.389 3.046 3.092", "H 1.833 2.267 3.857"], "saddle 2": ["O -0.259 -1.804 -1.580", "Si 0.153 -0.326 -0.783", "Si 1.776 0.292 -2.545", "Si 3.214 2.111 -2.138", "Si 4.395 1.806 -0.135", "Si 2.855 1.301 1.558", "Si 1.306 3.041 1.818", "Si 0.312 3.577 -0.238", "Si 1.954 4.061 -1.837", "Si -1.001 1.800 -1.050", "Si 1.735 -0.666 0.935", "O -1.326 -0.441 0.232", "O -1.494 -1.806 1.021", "C -1.783 -1.649 2.303", "C -1.975 -0.276 2.862", "O -1.882 -2.687 2.961", "F -4.096 -3.004 -1.168", "O -3.883 -0.713 -0.579", "O -1.670 -3.879 -1.062", "O -1.261 -4.812 1.274", "H 0.350 -2.101 -2.272", "H 1.105 0.584 -3.852", "H 2.673 -0.876 -2.837", "H 4.179 2.298 -3.263", "H 5.365 0.680 -0.256", "H 5.174 3.034 0.194", "H 3.573 1.086 2.849", "H 1.980 4.251 2.371", "H 0.254 2.633 2.792", "H -0.580 4.760 -0.046", "H 2.822 5.189 -1.392", "H 1.292 4.474 -3.107", "H -2.362 1.986 -0.471", "H -1.159 1.993 -2.523", "H 2.768 -1.624 0.437", "H 1.155 -1.275 2.166", "H -1.515 -4.125 1.939", "H -1.054 0.311 2.735", "H -2.235 -0.350 3.925", "H -2.769 0.245 2.308", "H -1.506 -4.250 -0.108", "H -4.088 -0.131 -1.328", "H -2.933 -0.535 -0.337", "H -4.013 -1.974 -0.921", "H -1.100 -3.035 -1.203", "H -1.817 -5.584 1.462", "H -2.629 -3.588 -1.112"], "the products' complex": ["O 0.856 -2.080 -0.655", "Si 1.182 -0.468 -0.435", "Si 2.055 0.400 -2.440", "Si 2.482 2.695 -2.185", "Si 4.081 2.968 -0.489", "Si 3.213 2.186 1.547", "Si 1.371 3.526 2.119", "Si -0.310 3.484 0.479", "Si 0.560 3.943 -1.656", "Si -1.328 1.373 0.451", "Si 2.659 -0.091 1.366", "O -0.243 0.286 -0.136", "O -1.341 -2.916 0.682", "C -1.628 -2.684 1.864", "C -0.623 -2.192 2.858", "O -2.846 -2.825 2.326", "F -4.648 -3.106 -1.837", "O -2.604 -1.937 -1.556", "O -4.645 -3.872 0.770", "O -0.485 -2.654 -3.058", "H 0.143 -2.459 -0.076", "H 1.090 0.166 -3.552", "H 3.333 -0.283 -2.784", "H 3.028 3.225 -3.469", "H 5.318 2.217 -0.841", "H 4.439 4.408 -0.356", "H 4.247 2.341 2.613", "H 1.852 4.926 2.293", "H 0.795 3.081 3.419", "H -1.340 4.512 0.812", "H 0.928 5.386 -1.724", "H -0.497 3.701 -2.678", "H -1.751 0.950 1.812", "H -2.521 1.360 -0.433", "H 3.915 -0.850 1.108", "H 2.088 -0.570 2.654", "H 0.119 -2.505 -2.296", "H 0.375 -2.566 2.601", "H -0.900 -2.473 3.882", "H -0.603 -1.091 2.792", "H -3.502 -3.185 1.633", "H -1.898 -2.173 -2.219", "H -2.243 -2.261 -0.698", "H -3.728 -2.584 -1.759", "H -4.711 -3.604 -0.175", "H -0.211 -2.004 -3.724", "H -5.523 -3.704 1.147"], "saddle 3": ["O -0.903 1.279 1.535", "Si -0.170 0.560 0.170", "Si -2.349 0.377 -0.973", "Si -2.351 -0.466 -3.173", "Si -0.944 0.816 -4.544", "Si 1.122 1.035 -3.460", "Si 2.094 -1.073 -3.126", "Si 0.602 -2.529 -2.051", "Si -1.437 -2.623 -3.201", "Si 0.145 -1.832 0.150", "Si 0.716 2.086 -1.397", "O 1.466 0.258 1.040", "O 2.536 1.383 1.400", "C 2.210 2.221 2.363", "C 3.329 3.176 2.683", "O 1.128 2.238 2.944", "F -0.299 -1.185 4.552", "O -2.207 -0.108 3.221", "O 1.766 -0.998 3.410", "O -3.595 -1.975 2.134", "H -0.211 1.640 2.151", "H -3.352 -0.457 -0.236", "H -2.984 1.732 -1.061", "H -3.725 -0.494 -3.760", "H -1.515 2.174 -4.772", "H -0.786 0.168 -5.877", "H 2.046 1.873 -4.281", "H 3.334 -0.934 -2.310", "H 2.490 -1.659 -4.438", "H 1.220 -3.888 -1.990", "H -1.243 -3.098 -4.601", "H -2.333 -3.598 -2.515", "H 1.150 -2.476 1.037", "H -1.177 -2.406 0.541", "H -0.298 3.154 -1.642", "H 1.964 2.772 -0.959", "H -3.845 -1.657 1.248", "H 2.953 4.202 2.553", "H 3.598 3.041 3.743", "H 4.210 3.014 2.051", "H 0.637 -1.087 4.036", "H -1.732 0.452 2.491", "H -2.753 -0.855 2.773", "H -1.481 -0.543 3.764", "H 1.628 -0.571 2.517", "H -3.013 -2.734 1.960", "H 2.358 -0.403 3.900"]}, "run_times": ["search by a learned potential (OrbMol-v2) plus a model of solvation (47 atoms): 1,653 s on 32 vCPUs (AMD EPYC).", "convergence of saddles, with the descents to their ends, by B3LYP-D4 in C-PCM water, in PySCF, 6 runs (47 atoms): 3,595 to 5,605 s each on 32 vCPUs (AMD EPYC).", "relaxation of the lowest candidates by B3LYP-D4 in C-PCM water, in PySCF, 4 runs (47 atoms): 1,350 to 3,313 s each on 32 vCPUs (AMD EPYC, Intel Xeon).", "vibrations by B3LYP-D4 in C-PCM water, in PySCF, 30 runs (27 to 47 atoms): 783 to 2,685 s each on 32 vCPUs (AMD EPYC, Intel Xeon).", "def2-TZVPD single points in PySCF, in four functionals in SMD water, and in ωB97M-V also in C-PCM and a vacuum, 9 runs (47 atoms): 1,792 to 3,859 s each on 16 vCPUs (AMD EPYC, Intel Xeon).", "search by a learned potential (OrbMol-v2) plus a model of solvation, 3 runs (20 to 28 atoms): 60 to 1,059 s each on 16 vCPUs (AMD EPYC).", "relaxation of the lowest candidates by B3LYP-D4 in C-PCM water, in PySCF, 2 runs (27 to 28 atoms): 78 to 476 s each on 16 vCPUs (AMD EPYC).", "relaxation of the lowest candidates by B3LYP-D4 in C-PCM water, in PySCF, 3 runs (8 to 20 atoms): 30 to 468 s each on 4 vCPUs (AMD EPYC).", "vibrations by B3LYP-D4 in C-PCM water, in PySCF (20 atoms): 291 s on 16 vCPUs (AMD EPYC).", "search by a learned potential (OrbMol-v2) plus a model of solvation, 2 runs (8 to 9 atoms): 22 to 279 s each on 4 vCPUs (AMD EPYC).", "vibrations by B3LYP-D4 in C-PCM water, in PySCF, 2 runs (8 to 9 atoms): 50 to 58 s each on 4 vCPUs (AMD EPYC).", "def2-TZVPD single points in PySCF, in four functionals in SMD water, and in ωB97M-V also in C-PCM and a vacuum, 2 runs (27 to 28 atoms): 598 to 723 s each on 8 vCPUs (AMD EPYC, Intel Xeon).", "def2-TZVPD single points in PySCF, in four functionals in SMD water, and in ωB97M-V also in C-PCM and a vacuum, 3 runs (8 to 20 atoms): 44 to 372 s each on 4 vCPUs (AMD EPYC)."]}